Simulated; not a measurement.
{"formula": "Sc2Ni2Rh4C", "space_group": "I4/mmm", "property": "phonon-limited electrical resistivity", "method": {"name": "An attempt at harmonic phonons and their coupling to each spin's electrons by linear response in PBEsol, without spin–orbit coupling", "program": "dft", "known_error": "It leaves out magnons and disorder of the spins, and in our tests it gave 0.24 to 0.79 times the measured resistivities of seven magnets that are ordered at 300 K, and Fe's current a polarisation of 21%, against 77% measured in a film (arXiv:2412.20531)."}, "notes": ["It's in PBEsol since we don't run r²SCAN's linear response on magnets.", "The remaining notes are on the crystal's structure and ground state.", "r²SCAN can give a metal moments that are too large, or that the real one lacks, and can choose the wrong order."], "structure": {"cell": {"a": 5.628, "c": 7.484}, "sites": [["Sc", "4d", 0, 0.5, 0.25], ["Ni", "4e", 0, 0, 0.2546], ["Rh", "8h", 0.255, 0.255, 0], ["C", "2a", 0, 0, 0]], "relaxed_in": "r²SCAN", "starting_structure": "a guess, made by putting other elements into another crystal's structure, and relaxing or resizing it with learned potentials"}, "values": {"resistivity_300K_microohm_cm": null}, "ground_state": {"method": "r²SCAN", "program": "dft", "energy_above_hull_meV_per_atom": 0, "magnetic_order": "ferromagnetic"}, "notes_on_the_results": {"notes": ["No value is given. PBEsol loses its moments, so the response would be of another state than the ground state's. Either state may be the real one."]}, "run_times": {"this_property": ["PBEsol single point, 3 runs (9 atoms): from 11 s (75 k-points, spin-polarised) to 38 s (9×9×9 k-mesh, spin-polarised) on 4 vCPUs (Intel Xeon), summing to 65 s.", "PBEsol relaxation (9 atoms, 7×7×7 k-mesh, 5 steps): 24 s on 4 vCPUs (Intel Xeon).", "Together these used 5.9 vCPU-minutes."]}}